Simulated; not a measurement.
{"formula": "HoCrO3", "space_group": "Pnma", "property": "effective masses", "method": {"name": "r²SCAN+U without spin–orbit coupling or phonons, as the bare bands' conductivity masses, averaged over each edge's carriers at 300 K", "program": "Our DFT code and BoltzTraP2 26.3.1"}, "notes": ["A carrier's mass is the harmonic mean over directions.", "The distance to the next band is the least at one k-point, among the states within 0.1 eV of the edge.", "Real 4f levels, which are left out, can lie within the gap, and then take the place of a band edge.", "The moments are held in their order, which a real crystal may have lost at 300 K. Another order, even of nearly the same energy, can halve or double a heavy mass.", "These masses can depend strongly on the U, and with the same U two codes differed by a quarter in one of our tests. Real carriers in such a crystal may hop as small polarons, which are left out.", "Coordinates of k are in the reciprocal axes of the conventional cell.", "The remaining notes are on the crystal's structure and ground state.", "Ho is calculated as trivalent, with its 4f electrons held in the core, so their moment and levels are left out. Its PAW file is pslibrary's, regenerated with an added f projector that was set by agreement with VASP.", "In our tests on oxides, the gap in r²SCAN with a U missed measured ones by 0.5 eV on average, and was about as often too wide as too narrow.", "r²SCAN+U can choose the wrong magnetic order, or give one to a crystal that really has none."], "caution": "Some of these results are doubtful; see the notes after them.", "values": {"electron_mass_mₑ": 1.4, "electron_masses_by_direction_mₑ": {"along a": 1.2, "along c": 1.2, "along b": 1.7}, "electron_density_of_states_mass_mₑ": 3.9, "effective_density_of_conduction_states_at_300_K_per_cm3": 1.9e+20, "conduction_bottom_at": "Γ", "distance_to_the_next_conduction_band_of_its_spin_eV": 0.0, "hole_mass_mₑ": 3.8, "hole_masses_by_direction_mₑ": {"along a": 3.3, "along c": 3.9, "along b": 4.2}, "hole_density_of_states_mass_mₑ": 8.0, "effective_density_of_valence_states_at_300_K_per_cm3": 5.7e+20, "valence_top_at": "zone-boundary point k = (0.5, 0, 0.5)", "distance_to_the_next_valence_band_of_its_spin_eV": 0.0}, "structure": {"cell": {"a": 5.524, "b": 7.515, "c": 5.211}, "sites": [["Ho", "4c", 0.0696, 0.25, 0.4807], ["Cr", "4a", 0, 0, 0], ["O", "4c", 0.462, 0.25, 0.6103], ["O", "8d", 0.1972, 0.556, 0.692]], "relaxed_in": "r²SCAN+U (U = 1 eV on Cr)", "starting_structure": "a calculated one from the Materials Project"}, "ground_state": {"method": "r²SCAN+U", "program": "our DFT code", "energy_above_hull_meV_per_atom": 0, "magnetic_order_without_4f_moments": "antiferromagnetic"}, "notes_on_the_results": {"notes": ["Two bands of one spin meet at the valence top.", "The remaining notes are on the crystal's structure and ground state.", "Learned potentials relaxed some other structures of this formula and put them higher, and DFT didn't calculate them, so one may still be lower."], "on_the_method": {"known_error": "We have no test on magnets or on bands as narrow as its holes', whose masses depend strongly on the functional and the U, and whose real carriers often hop as small polarons."}}, "run_times": {"this_property": ["Our DFT code, r²SCAN+U single point with band energies, 7 runs (20 atoms, 200 k-points, spin-polarised): from 21 s (bands at 1 k-point) to 73 s (bands at 320 k-points) on 16 vCPUs, summing to 4.6 min.", "BoltzTraP2, band interpolation and Boltzmann transport (20 atoms, 18 bands, 633 irreducible k-points): 38 s on 4 vCPUs (AMD EPYC).", "Together these used 76 vCPU-minutes."]}}